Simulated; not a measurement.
{"formula": "RbCrP2S7", "space_group": "C2", "property": "band gap", "method": {"name": "HSE06, without phonons or spin–orbit coupling", "program": "dft", "known_error": "In our tests on 44 magnetic insulators of 3d metals, HSE06 missed the measured gap, mostly an edge of absorption, by 0.7 eV on average, and was usually too wide."}, "notes": ["Whether the gap is direct is judged in the zone of the magnetic cell, which is twice as large as the crystal's primitive cell and folds its bands.", "HSE06 can open a false gap in a magnetic chalcogenide, pnictide or intermetallic compound of V, Cr, Fe, Co or Ni that is really a metal, or make a real gap far too wide: in one of our tests three times the measured one.", "Excitations within a partly filled d shell can absorb light far below this gap.", "The remaining notes are on the crystal's structure and ground state.", "r²SCAN can choose the wrong magnetic order, or give one to a crystal that really has none."], "values": {"band_gap_eV": 3.08, "gap_type": "indirect", "least_direct_gap_eV": 3.13}, "structure": {"cell": {"a": 8.606, "b": 9.685, "c": 6.596, "beta": 96.92}, "sites": [["Rb", "2a", 0, 0, 0], ["Cr", "2b", 0, 0.4004, 0.5], ["P", "4c", 0.2017, 0.7469, 0.5755], ["S", "2b", 0, 0.8754, 0.5], ["S", "4c", 0.1445, 0.5731, 0.717], ["S", "4c", 0.1631, 0.3714, 0.2289], ["S", "4c", 0.1797, 0.2306, 0.6698]], "relaxed_in": "r²SCAN", "starting_structure": "a calculated one from the Open Quantum Materials Database"}, "ground_state": {"method": "r²SCAN", "program": "dft", "energy_above_hull_meV_per_atom": 0, "band_gap_eV": 2.16, "magnetic_order": "antiferromagnetic"}, "run_times": {"this_property": ["HSE06 single point with band energies (22 atoms, 16 k-points, bands at 4 k-points, spin-polarised): 45 s on 32 vCPUs (Intel Xeon)."]}}